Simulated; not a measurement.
{"formula": "Rb3Tl3MnCl8", "space_group": "R-3m", "property": "band gap", "method": {"name": "HSE06, without phonons or spin–orbit coupling, but for the values that name the coupling", "program": "dft", "known_error": "In our tests on 44 magnetic insulators of 3d metals, HSE06 missed the measured gap, mostly an edge of absorption, by 0.7 eV on average, and was usually too wide."}, "notes": ["The least direct gap is taken within one spin.", "Excitations within a partly filled d shell can absorb light far below this gap.", "That is with the moments along c, and is only an estimate, since a magnet's band edges may be other states in the two methods.", "Coordinates of k are in the reciprocal axes of the conventional cell.", "The remaining notes are on the crystal's structure and ground state.", "r²SCAN+U+rVV10 can choose the wrong magnetic order, or give one to a crystal that really has none."], "caution": "The crystal's structure or ground state is in some doubt; see the notes after the results.", "structure": {"cell": {"a": 9.05, "c": 21.693}, "sites": [["Rb", "9d", 0.5, 0, 0.5], ["Tl", "9e", 0.5, 0, 0], ["Mn", "3b", 0, 0, 0.5], ["Cl", "6c", 0, 0, 0.2513], ["Cl", "18h", 0.1346, 0.8654, 0.5689]], "relaxed_in": "r²SCAN+U+rVV10 (U = 1.7 eV on Mn)", "starting_structure": "a calculated one from the Alexandria database"}, "values": {"band_gap_eV": 4.8, "gap_type": "between opposite spins", "valence_top_at": "zone-boundary point k = (0, 0, 1.5)", "conduction_bottom_at": "zone-boundary point k = (0, 0, 1.5)", "least_direct_gap_eV": 4.81, "least_direct_gap_at": "zone-boundary point k = (0, 0, 1.5)", "band_gap_with_spin_orbit_eV": 4.54, "sizes_of_the_largest_moments_within_atomic_spheres_μB": {"Mn": 4.54}}, "ground_state": {"method": "r²SCAN+U+rVV10", "program": "dft", "energy_above_hull_meV_per_atom": 54, "band_gap_eV": 4.09, "band_gap_with_spin_orbit_eV": 3.83, "magnetic_order": "ferromagnetic", "kind_of_order_is_decided_in_this_method": false}, "notes_on_the_results": {"notes": ["The valence top is in the minority spin, and the conduction bottom in the other.", "The gap with spin–orbit coupling is HSE06's, less the 0.26 eV that the coupling takes from the gap in r²SCAN+U+rVV10 on this structure.", "The remaining notes are on the crystal's structure and ground state.", "The magnetic order is undecided, since the lowest states are too close to rank with confidence. The spins lie 8.9 Å or more apart and hardly couple, so they would be paramagnetic at all but the lowest temperatures.", "The gap depends on the order: in r²SCAN+U+rVV10 and on the same k-points, another state, with opposed spins and no net moment, has a gap that is 0.05 eV wider."]}, "run_times": {"this_property": ["HSE06 single point with band energies (15 atoms, 16 k-points, bands at 4 k-points, spin-polarised): 56 s on 16 vCPUs (Intel Xeon)."]}}